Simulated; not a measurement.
{"material": "amorphous SiO₂/largely crystalline HfO₂ with an oxide layer of 75% Yb and 25% Ba", "family": "dipole layers between amorphous silica and largely crystalline hafnia", "design": {"dopant": "Ba", "codopant": "Yb", "share": 75}, "added_cations_1e14_per_cm2": {"Ba": 1.81, "Yb": 5.44}, "method": "Learned potentials made this structure. NEP89 quenched the two films, and PET-MAD relaxed them, and then, with every mass set to 25 u, melted the middle of the stack at 5000 K, held it at 3200 K for 4.5 ps, cooled it to 1400 K in 9 ps and then to 100 K, and relaxed it. r²SCAN in VASP at 420 eV (PAW, Γ point, dipole correction) then relaxed it for up to 12 steps, towards 0.12 eV/Å. Atoms tagged 0 stayed where the potentials put them, and those tagged 2 moved as one body. A threshold shift is the vacuum step of a blank, which is the same stack with a layer of HfO₂, less this stack's. The learned potential is poor for open 4f shells, so it melted Lu in place of Yb, and only the DFT relaxation tells the two apart. There Yb is trivalent, with its 4f electrons held in the core, so their levels are left out of the gap. Our DFT code has no PAW file of Eu, Gd or Yb with 4f in the core, so VASP calculated these cells. The undoped ones are our DFT code's.", "check_against_measurements": "This method missed its check: for six elements, differences between mean shifts were 0.32 V off, where 0.25 was allowed and predicting no change gives 0.44. That supports a large change's direction, and not its size. The other quantities are unchecked. No measured shift was compared for Ba. No measured shift was compared for Yb.", "limits": "There is no silicon channel, gate metal or fixed charge, and the layer was put at the interface by hand. The potentials have no explicit long-range electrostatics. PET-MAD's energies favour large dipoles more than r²SCAN's do, so it probably exaggerates differences between layers. The slab's free faces can set its gap. The melt's height is fixed by an assumed volume for each oxide, which the added thickness mostly repeats.", "note": "This is one small glass. Its step scatters from glass to glass by 0.6 to 1.2 V, depending on the layer, so only the mean of many is a prediction. A state's shares are of its weight inside VASP's PAW spheres, and another division would give other shares.", "zero_of_the_shifts": "The blank only adds HfO₂ to HfO₂, which should shift nothing, yet its vacuum step lies 0.26 ± 0.05 V from that of the stack with no layer, for an unknown cause. So the zero of these shifts is unsure by about that much, and those from the blank were mostly more negative than the measured ones.", "threshold_shift_of_all_cells_V": {"mean": -0.688, "standard_error": 0.084, "cells": 128, "mean_from_the_stack_with_no_layer": -0.423}, "r2SCAN": {"vacuum_step_hafnia_less_silica_eV": 1.673, "slab_gap_eV": 2.348, "highest_filled_state_shares": {"O": 0.92, "Si": 0.0, "Hf": 0.08, "Yb": 0.0, "Ba": 0.0}, "lowest_empty_state_shares": {"O": 0.57, "Si": 0.36, "Hf": 0.0, "Yb": 0.03, "Ba": 0.03}, "threshold_shift_V": -3.299, "largest_force_left_eV_per_angstrom": 0.181, "dopants": {"Ba": {"effective_coordination_number": 5.57, "oxygen_bond_angstrom": 2.708, "share_of_its_oxygens_on_Si": 0.62, "share_of_its_oxygens_on_Hf": 0.31}, "Yb": {"effective_coordination_number": 4.72, "oxygen_bond_angstrom": 2.16, "share_of_its_oxygens_on_Si": 0.5, "share_of_its_oxygens_on_Hf": 0.45}}, "Si_O_Si_bridges": 42, "oxygens_on_one_Si": 12, "O_O_bonds": 0}, "structure_from_the_learned_potentials": {"cell_angstrom": [10.5, 10.5, 29.0], "elements": "O Si O O O O O O O O O O O Si Si Si O O Si Si O O O O Si Si O Si Si O Si O Si O O O O Si O Si Si O O O Si O O O O O Si O O O O O O O Si O Si O Si O O Si Si Si Si O O O O Hf O O O Hf O O O Hf O O Hf O O Hf Hf O O Hf O O O O Hf O O O O Hf Hf O Hf O Hf Hf O Hf O O O Hf O O Hf O O Hf O O O Hf Hf O Hf O O O O Hf Hf O O Hf O O O O O Hf O O Yb O O O O Yb Ba O Yb O O O Yb O Yb Ba O O Yb", "tags": "1001100011101111001100100000111001101100011111010110100111100001110011001211212221112211222111111221212222212112122211212211211122122112211122211111111111111111111", "positions_angstrom": [[2.98, 0.403, 14.744], [8.002, 7.991, 5.912], [7.133, 3.147, 7.282], [7.869, 6.512, 9.289], [0.773, 4.348, 9.586], [8.863, 3.274, 5.375], [6.727, 7.056, 5.525], [1.797, 2.548, 8.362], [10.09, 6.128, 14.513], [1.196, 8.312, 11.236], [2.91, 5.854, 10.84], [3.029, 1.208, 6.448], [9.777, 9.53, 12.476], [2.463, 1.118, 13.416], [8.875, 6.326, 13.471], [2.597, 8.98, 11.789], [7.755, 9.486, 5.25], [6.931, 1.698, 5.026], [4.284, 4.929, 10.854], [4.982, 2.857, 12.805], [6.109, 5.636, 7.658], [7.339, 0.576, 7.386], [8.79, 2.364, 14.164], [2.779, 5.827, 8.263], [5.842, 5.8, 6.071], [6.678, 1.872, 8.153], [9.803, 2.257, 7.83], [6.895, 0.259, 5.827], [4.778, 9.276, 9.451], [0.382, 4.497, 16.48], [0.527, 5.976, 15.864], [10.271, 7.116, 8.043], [10.006, 3.238, 6.512], [6.244, 2.93, 13.813], [8.22, 4.789, 13.134], [5.298, 10.439, 5.83], [5.679, 5.542, 10.245], [7.721, 3.585, 14.231], [10.113, 4.796, 6.958], [2.876, 5.554, 6.663], [8.895, 7.682, 8.701], [7.016, 2.14, 9.691], [0.12, 7.267, 16.76], [5.91, 10.282, 10.083], [10.083, 8.328, 11.477], [2.341, 0.097, 12.151], [8.03, 8.326, 7.496], [3.575, 3.849, 9.83], [1.516, 6.285, 6.078], [5.274, 1.793, 11.629], [6.521, 1.062, 10.89], [4.183, 9.732, 7.995], [1.949, 9.472, 18.327], [0.881, 2.665, 5.863], [4.234, 6.1, 5.94], [9.334, 8.525, 9.999], [10.303, 2.107, 10.471], [3.607, 9.014, 10.497], [2.331, 4.937, 9.561], [3.01, 3.944, 6.47], [10.464, 6.344, 6.619], [6.355, 4.455, 5.255], [4.367, 0.51, 7.033], [7.883, 7.367, 14.099], [3.206, 8.224, 13.038], [6.235, 6.463, 9.029], [2.219, 2.569, 6.782], [7.271, 3.165, 5.67], [0.384, 2.697, 9.119], [5.562, 7.892, 9.096], [9.401, 7.14, 5.613], [5.075, 1.674, 7.935], [7.364, 9.926, 20.027], [9.148, 10.011, 23.546], [7.745, 7.254, 16.962], [0.352, 9.808, 20.119], [5.647, 8.547, 22.153], [7.458, 3.294, 18.883], [2.148, 0.77, 21.966], [2.148, 3.295, 22.155], [7.398, 0.804, 23.922], [7.205, 8.408, 18.612], [1.853, 4.088, 18.867], [2.324, 6.976, 18.267], [7.397, 7.428, 22.443], [3.896, 6.055, 23.914], [5.099, 6.238, 15.212], [3.834, 3.068, 18.487], [2.148, 10.012, 23.548], [3.899, 8.863, 23.974], [9.146, 0.764, 21.964], [5.611, 0.554, 19.855], [7.452, 1.853, 20.323], [9.147, 9.097, 18.337], [3.876, 9.848, 19.965], [7.171, 7.275, 20.206], [6.432, 5.826, 16.496], [3.898, 0.805, 23.918], [2.148, 8.545, 22.156], [6.015, 4.548, 18.009], [5.648, 6.021, 21.961], [2.328, 5.801, 19.873], [3.898, 2.18, 22.447], [9.148, 3.29, 22.158], [5.648, 4.764, 23.543], [7.395, 3.614, 23.973], [3.896, 7.431, 22.445], [0.242, 3.064, 18.275], [7.397, 8.862, 23.97], [3.862, 8.408, 18.448], [5.632, 9.666, 18.209], [0.399, 3.612, 23.973], [7.105, 4.479, 20.331], [5.649, 10.013, 23.546], [9.149, 8.542, 22.155], [0.395, 6.053, 23.923], [9.144, 0.385, 19.84], [3.93, 7.153, 20.296], [9.151, 6.014, 21.962], [2.133, 0.441, 19.904], [2.142, 6.019, 21.964], [3.898, 3.614, 23.973], [9.19, 4.166, 18.538], [0.456, 8.163, 18.683], [0.397, 7.425, 22.448], [4.054, 4.624, 19.814], [5.727, 5.794, 19.861], [3.603, 8.881, 16.441], [0.398, 8.861, 23.974], [7.397, 6.056, 23.914], [3.612, 3.226, 16.509], [2.147, 4.763, 23.546], [7.396, 2.177, 22.448], [0.58, 6.981, 20.23], [3.883, 1.888, 20.326], [0.398, 2.176, 22.447], [5.648, 3.297, 22.152], [9.511, 6.825, 12.006], [5.471, 7.06, 18.131], [2.538, 1.449, 18.21], [5.65, 0.771, 21.966], [9.148, 4.762, 23.547], [0.396, 0.802, 23.918], [0.378, 1.91, 20.087], [8.904, 8.496, 15.658], [8.999, 1.567, 18.124], [2.031, 5.848, 15.222], [3.546, 2.421, 13.403], [0.723, 2.041, 16.498], [9.796, 1.104, 12.423], [8.507, 4.305, 10.601], [5.657, 1.96, 18.352], [3.462, 7.395, 14.934], [7.541, 4.295, 15.647], [7.786, 0.996, 11.812], [1.067, 1.92, 13.588], [1.953, 3.49, 15.355], [0.004, 9.993, 15.728], [9.253, 1.142, 15.992], [5.381, 0.598, 16.004], [4.78, 4.369, 12.26], [7.722, 10.221, 15.818], [1.86, 0.104, 16.493]]}, "structure_after_r2SCAN": {"cell_angstrom": [10.5, 10.5, 29.0], "elements": "O Si O O O O O O O O O O O Si Si Si O O Si Si O O O O Si Si O Si Si O Si O Si O O O O Si O Si Si O O O Si O O O O O Si O O O O O O O Si O Si O Si O O Si Si Si Si O O O O Hf O O O Hf O O O Hf O O Hf O O Hf Hf O O Hf O O O O Hf O O O O Hf Hf O Hf O Hf Hf O Hf O O O Hf O O Hf O O Hf O O O Hf Hf O Hf O O O O Hf Hf O O Hf O O O O O Hf O O Yb O O O O Yb Ba O Yb O O O Yb O Yb Ba O O Yb", "tags": "1001100011101111001100100000111001101100011111010110100111100001110011001211212221112211222111111221212222212112122211212211211122122112211122211111111111111111111", "positions_angstrom": [[2.714, 0.143, 14.827], [8.002, 7.991, 5.912], [7.133, 3.147, 7.282], [7.864, 6.501, 9.277], [0.774, 4.346, 9.575], [8.863, 3.274, 5.375], [6.727, 7.056, 5.525], [1.797, 2.548, 8.362], [10.068, 5.741, 14.424], [1.182, 8.158, 11.209], [2.924, 5.807, 10.843], [3.029, 1.208, 6.448], [9.808, 9.466, 12.438], [2.418, 0.907, 13.467], [8.867, 6.175, 13.462], [2.577, 8.817, 11.793], [7.755, 9.486, 5.25], [6.931, 1.698, 5.026], [4.273, 4.838, 10.862], [4.947, 2.684, 12.776], [6.109, 5.636, 7.658], [7.339, 0.576, 7.386], [8.771, 2.212, 14.091], [2.779, 5.827, 8.263], [5.842, 5.8, 6.071], [6.678, 1.872, 8.153], [9.803, 2.257, 7.83], [6.895, 0.259, 5.827], [4.752, 9.22, 9.448], [0.191, 4.18, 16.535], [0.385, 5.624, 15.867], [10.271, 7.116, 8.043], [10.006, 3.238, 6.512], [6.25, 2.79, 13.696], [8.135, 4.669, 13.089], [5.298, 10.439, 5.83], [5.684, 5.445, 10.257], [7.694, 3.43, 14.18], [10.113, 4.796, 6.958], [2.876, 5.554, 6.663], [8.895, 7.682, 8.701], [7.052, 2.095, 9.679], [-0.09, 6.926, 16.711], [5.911, 10.219, 10.023], [10.076, 8.23, 11.483], [2.306, -0.083, 12.178], [8.03, 8.326, 7.496], [3.565, 3.816, 9.774], [1.516, 6.285, 6.078], [5.258, 1.739, 11.504], [6.526, 0.986, 10.847], [4.183, 9.732, 7.995], [1.657, 8.895, 18.332], [0.881, 2.665, 5.863], [4.234, 6.1, 5.94], [9.334, 8.497, 10.003], [10.3, 2.097, 10.469], [3.588, 8.941, 10.492], [2.334, 4.926, 9.557], [3.01, 3.944, 6.47], [10.464, 6.344, 6.619], [6.355, 4.455, 5.255], [4.367, 0.51, 7.033], [7.923, 7.255, 14.082], [3.182, 8.012, 13.015], [6.226, 6.414, 9.063], [2.219, 2.569, 6.782], [7.271, 3.165, 5.67], [0.385, 2.693, 9.126], [5.52, 7.826, 9.1], [9.401, 7.14, 5.613], [5.075, 1.674, 7.935], [7.078, 9.279, 20.087], [8.847, 9.307, 23.571], [7.428, 6.808, 16.952], [0.055, 9.168, 20.143], [5.347, 7.843, 22.178], [7.199, 2.691, 18.964], [1.847, 0.066, 21.991], [1.848, 2.592, 22.179], [7.098, 0.1, 23.947], [6.906, 7.798, 18.703], [1.55, 3.484, 18.987], [2.023, 6.401, 18.302], [7.096, 6.725, 22.467], [3.596, 5.351, 23.939], [4.956, 5.824, 15.181], [3.49, 2.436, 18.606], [1.848, 9.308, 23.572], [3.598, 8.159, 23.999], [8.845, 0.061, 21.988], [5.332, -0.074, 19.9], [7.165, 1.181, 20.339], [8.843, 8.518, 18.349], [3.576, 9.215, 19.964], [6.893, 6.604, 20.235], [6.176, 5.347, 16.566], [3.598, 0.101, 23.942], [1.848, 7.841, 22.18], [5.896, 3.99, 18.028], [5.348, 5.317, 21.986], [2.043, 5.216, 19.912], [3.597, 1.476, 22.472], [8.847, 2.586, 22.183], [5.347, 4.06, 23.568], [7.094, 2.911, 23.998], [3.596, 6.727, 22.469], [-0.015, 2.434, 18.405], [7.096, 8.159, 23.994], [3.564, 7.809, 18.468], [5.363, 9.069, 18.255], [0.098, 2.908, 23.998], [6.798, 3.814, 20.418], [5.348, 9.31, 23.571], [8.849, 7.838, 22.18], [0.094, 5.349, 23.948], [8.844, -0.249, 19.876], [3.645, 6.523, 20.315], [8.851, 5.31, 21.987], [1.829, -0.204, 19.947], [1.842, 5.315, 21.989], [3.598, 2.91, 23.997], [8.936, 3.537, 18.595], [0.182, 7.588, 18.74], [0.097, 6.721, 22.473], [3.781, 4.024, 19.799], [5.461, 5.149, 19.904], [3.346, 8.408, 16.454], [0.098, 8.158, 23.999], [7.097, 5.352, 23.939], [3.364, 2.706, 16.644], [1.847, 4.059, 23.571], [7.096, 1.473, 22.473], [0.303, 6.364, 20.254], [3.567, 1.216, 20.363], [0.098, 1.473, 22.472], [5.347, 2.593, 22.177], [9.489, 6.726, 11.987], [5.177, 6.466, 18.168], [2.132, 0.89, 18.282], [5.35, 0.067, 21.99], [8.847, 4.058, 23.571], [0.095, 0.098, 23.943], [0.074, 1.253, 20.153], [8.64, 8.217, 15.862], [8.772, 0.959, 18.158], [1.914, 5.486, 15.27], [3.635, 2.058, 13.455], [0.468, 1.65, 16.527], [9.783, 1.036, 12.428], [8.525, 4.296, 10.629], [5.341, 1.385, 18.444], [3.333, 7.014, 14.886], [7.466, 4.033, 15.625], [7.786, 0.857, 11.758], [1.076, 1.817, 13.552], [1.725, 3.107, 15.505], [-0.288, 9.695, 15.704], [8.99, 0.867, 15.976], [5.104, 0.115, 16.104], [4.626, 4.2, 12.269], [7.465, 9.967, 15.803], [1.578, -0.381, 16.535]]}, "run_times": ["melt and quench of 2 cells with the learned potential PET-MAD, 64 runs (163 atoms): 3,443 to 9,035 s each on 4 vCPUs (AMD EPYC, Intel Xeon).", "r²SCAN relaxation in VASP, 128 runs (163 atoms): 1,469 to 5,126 s each on 16 vCPUs (AMD EPYC, Intel Xeon).", "HSE06 single point in VASP, 4 runs (163 atoms): 1,320 to 2,649 s each on 16 vCPUs (AMD EPYC, Intel Xeon)."]}